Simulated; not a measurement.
{"formula": "PdAu2", "space_group": "C2/m", "property": "relaxed structure and formation energy", "method": {"name": "r²SCAN", "program": "dft", "known_error": "On alloys and other crystals with few anions or none in our tests, it missed measured formation enthalpies by 0.05 eV per atom and volumes by 1.5% on average. Its competing phases and elements may have used one too. Put on one zero, their energies agreed within 0.13 meV per atom in nine of ten, but about one magnetic run in fifty ended in another state."}, "notes": ["A learned potential took the relaxation's first steps, and DFT finished it. No distortion of lower symmetry was looked for, except any that an order of spins or orbitals brings, so the crystal may be unstable against one.", "The values with spin–orbit coupling rest on a further run, with no atom moved. All the others leave it out.", "The hull is built from a list of measured and predicted phases of these elements, in the same method. Most of those were relaxed by a learned potential and then loosely by DFT, which in a few left the potential's cell as it was.", "In our tests the cohesive energies of 22 transition metals missed by 0.4 eV per atom on average, and a compound carries its elements' errors in proportion.", "The states at the Fermi level are averaged over about 0.1 eV.", "A label such as Au1 counts that element's sites, in the structure's order.", "The formation energy is relative to fcc Pd (ferromagnetic in r²SCAN, unlike the real metal; the moments lower it by about 10 meV per atom) and fcc Au.", "Our list of phases has no other structure of this formula, so none was compared."], "values": {"formation_energy_eV_per_atom": -0.098, "energy_above_hull_meV_per_atom": 5, "cohesive_energy_eV_per_atom": 3.75, "band_gap_eV": 0.0, "states_at_fermi_level_per_eV_per_atom": 0.32, "unenhanced_sommerfeld_coefficient_mJ_per_K2_per_mol_of_atoms": 0.75, "density_g_per_cm3": 16.69, "volume_Å3_per_atom": 16.6, "magnetic_order": "none", "formation_energy_with_spin_orbit_eV_per_atom": -0.105, "band_gap_with_spin_orbit_eV": 0.0, "states_at_fermi_level_with_spin_orbit_per_eV_per_atom": 0.33, "dimensions_of_bonding": 3, "is_polar": false, "nearest_neighbours_Å": {"Pd–Au": 2.82, "Au–Au": 2.84}, "neighbours": {"Pd": "10 Au at 2.82 to 2.91 Å and 2 Pd at 2.91 Å [cuboctahedron]", "Au1": "6 Pd (2 at 2.84 and 4 at 2.85 Å) and 6 Au (2 at 2.84 and 4 at 2.90 Å) [cuboctahedron]", "Au2": "8 Au (4 at 2.84 and 4 at 2.86 Å) and 4 Pd at 2.91 Å [cuboctahedron]", "Au3": "5 Pd (3 at 2.82, 1 at 2.84 and 1 at 2.87 Å) and 7 Au at 2.84 to 2.94 Å [cuboctahedron]"}, "lowest_mixture_of_other_formulas": [{"formula": "Pd3Au8", "space_group": "C2/m", "share_of_atoms": 0.611, "formation_energy_eV_per_atom": -0.099, "structure_is_from": "Alexandria"}, {"formula": "Pd3Au4", "space_group": "C2/m", "share_of_atoms": 0.389, "formation_energy_eV_per_atom": -0.109, "structure_is_from": "our own calculations"}], "energy_above_that_mixture_meV_per_atom": 5}, "structure": {"cell": {"a": 8.844, "b": 4.116, "c": 5.689, "beta": 105.87}, "sites": [["Pd", "4i", 0.3329, 0, 0.1674], ["Au", "2a", 0, 0, 0], ["Au", "2c", 0, 0, 0.5], ["Au", "4i", 0.3332, 0, 0.6717]], "relaxed_in": "r²SCAN", "before_relaxation": {"source": "a calculated one from the Alexandria database", "space_group": "C2/m", "cell": {"a": 9.005, "b": 4.127, "c": 5.757, "beta": 106.66}, "sites": [["Pd", "4i", 0.3331, 0, 0.1672], ["Au", "2a", 0, 0, 0], ["Au", "2c", 0, 0, 0.5], ["Au", "4i", 0.333, 0, 0.6717]]}}, "notes_on_the_results": {"notes": ["The relaxed crystal is itself among the listed phases, one from Alexandria.", "No lower state came from starting with parallel spins."]}, "run_times": {"relaxation_and_ground_state": ["The learned potential PET-MAD, first guess at the structure, which DFT may not use (6 atoms): 14 s on 4 vCPUs (AMD EPYC).", "r²SCAN single point, 5 runs (6 atoms): from 8 s (96 k-points, spin-polarised) to 26 s (972 k-points) on 4 vCPUs (AMD EPYC), summing to 71 s.", "r²SCAN relaxation, 2 runs (6 atoms): 9 s (450 k-points, 6 steps) and 19 s (972 k-points, 5 steps) on 16 vCPUs (AMD EPYC).", "r²SCAN single point with band energies (6 atoms, 480 k-points, bands at 596 k-points): 10 s on 16 vCPUs (AMD EPYC).", "r²SCAN single point with density of states (6 atoms, 196 k-points, 1,568-point k-mesh for the density of states): 10 s on 16 vCPUs (AMD EPYC).", "r²SCAN+SOC single point with density of states (6 atoms, 196 k-points, 1,568-point k-mesh for the density of states): 27 s on 16 vCPUs (AMD EPYC).", "Together these used 26 vCPU-minutes."]}}